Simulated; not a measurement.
{"formula": "BaSnGeO5", "space_group": "C2/c", "property": "Mössbauer parameters", "of": {"nucleus": "119Sn"}, "method": {"name": "r²SCAN", "program": "dft", "known_error": "In our tests its isomer shifts missed 27 measured ones by 0.12 mm/s on average, and its splittings were typically a quarter off, and too large for tin(II)."}, "notes": ["The parameters are for atoms at rest. Velocities are for the γ ray of 23.87 keV. The splitting has the sign of eQVzz, for the excited level's tabulated quadrupole moment Q of −132 mb (Stone, IAEA, INDC(NDS)-0833, 2021).", "The isomer shift is against CaSnO₃ or SnO₂, from the density at the nucleus by a straight line that is fitted to the measured shifts of 27 sites. How well it ranks similar crystals hasn't been tested.", "Spin–orbit coupling is left out, which can move the gradients at and beside Sn. In our tests it moved some heavy elements' by next to nothing, and Bi's in Bi₂Se₃ by over half.", "The remaining notes are on the crystal's structure and ground state.", "The gap in r²SCAN is typically 20 to 30% too narrow, by our tests."], "structure": {"cell": {"a": 7.101, "b": 9.57, "c": 7.412, "beta": 113.46}, "sites": [["Ba", "4e", 0, 0.3382, 0.25], ["Sn", "4a", 0, 0, 0], ["Ge", "4e", 0, 0.6918, 0.25], ["O", "4e", 0, 0.0688, 0.25], ["O", "8f", 0.096, 0.2026, 0.6099], ["O", "8f", 0.1896, 0.4205, 0.9142]], "relaxed_in": "r²SCAN", "starting_structure": "a calculated one from the Alexandria database"}, "values": {"sites": {"Sn": {"isomer_shift_mm_per_s": 0.1, "quadrupole_splitting_mm_per_s": 1.67, "Vzz_1e21_V_per_m2": -19.1, "asymmetry": 0.57, "Vzz_axis": "towards a neighbouring O"}}}, "ground_state": {"method": "r²SCAN", "program": "dft", "energy_above_hull_meV_per_atom": 19, "magnetic_order": "none"}, "notes_on_the_results": {"notes": ["By Löwdin's projections, Sn's valence shell holds 0.79 s and 1.44 p electrons, of which the p orbital along the axis of Vzz holds 0.49 electrons, and the two across it 0.48 each on average. These counts move charge from anions to cations, so they compare only between sites with like neighbours, and to about 0.03 electron. In our tests an imbalance of under 0.2 electron followed the gradient poorly. In a few test crystals an s electron was worth about +3.6 mm/s of shift, and a p electron −0.4."]}, "run_times": {"this_property": ["r²SCAN single point with electric field gradients (16 atoms, 180 k-points): 8 s on 16 vCPUs (AMD EPYC).", "r²SCAN single point (16 atoms, 180 k-points): 11 s on 16 vCPUs (AMD EPYC).", "Together these used 5.1 vCPU-minutes."]}}